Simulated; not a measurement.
{"formula": "Bi2NiMnO6", "space_group": "R3", "property": "refractive index and optical absorption", "method": {"name": "r²SCAN+U by independent particles, moved to HSE06's gap, without excitons, local fields, phonons or spin–orbit coupling", "program": "dft", "known_error": "We have no test on magnets, and in our tests on 54 other crystals with direct gaps over 1.2 eV, it missed the refractive index measured below the gap by 3% on average."}, "notes": ["In a magnet one shift for all transitions is crude, and those within an ion's own shell, which colour many such crystals, are missing. If p, d or f levels of Bi form a band edge, spin–orbit coupling mixes them, which can brighten a weak or forbidden transition, though not one that parity forbids.", "Spin–orbit coupling, which is left out, narrows the band gap by an estimated 0.06 eV, and may move the onsets by as much.", "The onsets share the error of HSE06's gap. In our tests on 44 magnetic insulators of 3d metals, HSE06 missed the measured gap, mostly an edge of absorption, by 0.7 eV on average, and was usually too wide.", "Coordinates of k are in the reciprocal axes of the conventional cell.", "The remaining notes are on the crystal's structure and ground state.", "In our tests on oxides, the gap in r²SCAN with a U missed measured ones by 0.5 eV on average, and was about as often too wide as too narrow.", "r²SCAN+U can choose the wrong magnetic order, or give one to a crystal that really has none."], "caution": "The crystal's structure or ground state is in some doubt; see the notes after the results.", "structure": {"cell": {"a": 5.507, "c": 13.533}, "sites": [["Bi", "3a", 0, 0, 0], ["Bi", "3a", 0, 0, 0.4987], ["Ni", "3a", 0, 0, 0.2246], ["Mn", "3a", 0, 0, 0.7196], ["O", "9b", 0.1052, 0.336, 0.7921], ["O", "9b", 0.1132, 0.7511, 0.2964]], "relaxed_in": "r²SCAN+U (U = 2.4 eV on Ni and 1.7 eV on Mn)", "starting_structure": "a calculated one from the Open Quantum Materials Database"}, "values": {"refractive_index_at_long_wavelengths": 2.63, "electronic_permittivity": 6.9, "refractive_index_at_589_nm": 2.84, "refractive_index_at_589_nm_by_polarisation": {"across c": 2.87, "along c": 2.79}, "birefringence_at_long_wavelengths": 0.055, "birefringence_at_589_nm": 0.076, "abbe_number": null, "onset_of_direct_absorption_at_1_per_μm_eV": 2.64, "onset_above_band_gap_eV": 0.47, "onset_of_direct_absorption_at_10_per_μm_eV": 2.98, "direct_absorption_at_589_nm_per_μm": 0, "efficiency_of_an_ideal_solar_cell_0.5_μm_thick_by_direct_absorption_percent": 9.2}, "ground_state": {"method": "r²SCAN+U", "program": "dft", "energy_above_hull_meV_per_atom": 17, "magnetic_order": "ferromagnetic"}, "notes_on_the_results": {"notes": ["Every transition is moved up by 0.92 eV, which makes the least direct gap 2.34 eV, as in HSE06. The band gap in HSE06 is 2.17 eV, and without a phonon or the flip of a spin nothing is absorbed between the two.", "The transition across r²SCAN+U's least direct gap, at the zone-boundary point k = (0, 0.5, 1), is weak: its Kane energy 2|p|²/m is 0.03 eV, as a mean over polarisations (0.03 across c and 0.02 along c). The first transition at that point whose mean Kane energy is 1 eV or more lies 1.83 eV higher.", "Direct absorption that is under 1 per μm, but can still matter in a thick piece, begins at the least direct gap of 2.34 eV.", "The polarisations' onsets lie close together: their spread, from where one reaches 1 per μm to where all do, is 0.02 eV.", "Up to 9 eV, the mean ε₂, smoothed by 0.1 eV, has peaks of 6.5 at 3.5 eV, 9.0 at 5.7 eV and 9.0 at 7.3 eV.", "The mean index rises by 0.2652 from 656 to 486 nm, for an Abbe number of 7.0, which doesn't count, since the crystal absorbs at or near those wavelengths.", "Sunlight (AM1.5G) offers 11.2 mA/cm² above the band gap of 2.17 eV, of which a film 500 nm thick on a mirror, with no reflection at its front, absorbs 5.4 by direct transitions. With only the radiative loss of a perfect absorber with that gap, a film's efficiency would be 9.2%.", "The remaining notes are on the crystal's structure and ground state.", "The gap depends on the magnetic order: on the k-points of the final runs in r²SCAN+U, an order with opposed spins at +17.9 meV per Ni or Mn atom has a gap about 0.3 eV wider than the given order's."]}, "run_times": {"this_property": ["HSE06 single point with band energies (10 atoms, 4×4×4 k-mesh, bands at 1 k-point, spin-polarised): 29 s on 16 vCPUs (AMD EPYC).", "r²SCAN+U single point with independent-particle optics (10 atoms, 8×8×8 k-mesh, 90 bands, k·p interpolation between the k-points, spin-polarised): 47 s on 16 vCPUs (AMD EPYC).", "r²SCAN+U single point with independent-particle optics (10 atoms, 8×8×8 k-mesh, 1 k-point for the optics, 24 empty bands, spin-polarised): 41 s on 16 vCPUs (AMD EPYC).", "Together these used 31 vCPU-minutes."]}}